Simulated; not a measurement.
{"formula": "La2AsN", "space_group": "P2/c", "property": "refractive index and optical absorption", "method": {"name": "r²SCAN+rVV10 by independent particles, moved to HSE06's gap, without excitons, local fields, phonons or spin–orbit coupling", "program": "dft", "known_error": "In our tests on 54 crystals with direct gaps over 1.2 eV, it missed the refractive index measured below the gap by 3% on average, while Abbe numbers were about a quarter too high, and absorption near the edge was often only half the measured."}, "notes": ["r²SCAN+rVV10 misplaces the f levels of La, so the transitions from or to them are unreliable.", "Coordinates of k are in the reciprocal axes of the conventional cell."], "caution": "The crystal's structure or ground state is in some doubt; see the notes after the results.", "structure": {"cell": {"a": 6.077, "b": 6.039, "c": 12.405, "beta": 116.65}, "sites": [["La", "4g", 0.0918, 0.224, 0.1009], ["La", "4g", 0.3128, 0.229, 0.8512], ["As", "4g", 0.3849, 0.2695, 0.3751], ["N", "4g", 0.0445, 0.1625, 0.6231]], "relaxed_in": "r²SCAN+rVV10", "starting_structure": "a calculated one from the Alexandria database"}, "values": {"refractive_index_at_long_wavelengths": 3.27, "electronic_permittivity": 10.7, "refractive_index_at_589_nm": 3.45, "refractive_index_at_589_nm_by_polarisation": {"nearly perpendicular to the ab plane": 3.13, "along b": 3.51, "at 6° from a": 3.68}, "birefringence_at_long_wavelengths": 0.215, "birefringence_at_589_nm": 0.55, "abbe_number": null, "onset_of_direct_absorption_at_1_per_μm_eV": 0.79, "onset_above_band_gap_eV": 0.05, "onset_of_direct_absorption_at_10_per_μm_eV": 1.63, "direct_absorption_at_589_nm_per_μm": 21, "efficiency_of_an_ideal_solar_cell_0.5_μm_thick_by_direct_absorption_percent": 22.9}, "ground_state": {"method": "r²SCAN+rVV10", "program": "dft", "energy_above_hull_meV_per_atom": 131, "magnetic_order": "none"}, "notes_on_the_results": {"notes": ["Every transition is moved up by 0.19 eV, which makes the least direct gap 0.76 eV, as in HSE06. The band gap in HSE06 is 0.74 eV, and without phonons nothing is absorbed between the two.", "The transition across r²SCAN+rVV10's least direct gap, at a point near k = (0, 0.07, 0), is weak: its Kane energy 2|p|²/m is 0.46 eV, as a mean over polarisations. The first transition at that point whose mean Kane energy is 1 eV or more lies 1.80 eV higher.", "Some polarisation reaches 1 per μm at 0.76 eV, and at 1.36 eV all of them do, a spread of 0.60 eV. The first polarisation lies perpendicular to the ab plane and the last at 6° from a, 84° apart.", "Up to 8 eV, the mean ε₂, smoothed by 0.1 eV, has peaks of 8.2 at 2.6 eV and 9.8 at 4.1 eV.", "Light of 589 nm lies above the direct gap, so the index there is the real part of a complex one, which we haven't tested and which can change fast with the wavelength. The mean index doesn't rise from 656 nm to 486, where it is 3.56 and 3.28, so it has no Abbe number.", "Sunlight (AM1.5G) offers 58.3 mA/cm² above the band gap of 0.74 eV, of which a film 500 nm thick on a mirror, with no reflection at its front, absorbs 54.1. With only the radiative loss of a perfect absorber with that gap, a film's efficiency would be 22.9%.", "The onsets share the error of HSE06's gap. In our tests on 27 semiconductors to which it gave under 1 eV, HSE06 missed the measured gap by 0.2 eV on average.", "The remaining notes are on the crystal's structure and ground state.", "Another structure of this formula, one built by analogy with a form of La₂BiN, in space group P4/nmm, lies 51 meV per atom below the crystal.", "At its size, the gap in r²SCAN+rVV10 is typically 20 to 40% too narrow, by our tests, and can be under half the real one."]}, "run_times": {"this_property": ["HSE06 single point with band energies (16 atoms, 48 k-points, bands at 5 k-points): 54 s on 32 vCPUs (Intel Xeon).", "r²SCAN+rVV10 single point with independent-particle optics (16 atoms, 90 k-points, 45-point k-mesh for the optics, 254 bands, k·p interpolation between the k-points): 43 s on 16 vCPUs (Intel Xeon).", "r²SCAN+rVV10 single point with independent-particle optics (16 atoms, 90 k-points, 1 k-point for the optics, 121 empty bands): 33 s on 16 vCPUs (Intel Xeon).", "Together these used 49 vCPU-minutes."]}}